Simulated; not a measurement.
{"formula": "TiO2", "space_group": "I4_1/amd", "property": "point defect", "of": {"defect": "Cr on Ti's site"}, "method": {"name": "r²SCAN supercell at one k-point, searched from several starting structures in PBEsol, corrected for its size, and set against HSE06's band edges", "program": "VASP 6.6.1, with our DFT code for the band edges and the permittivity, and pydefect 0.10.1 for the correction", "known_error": "Twenty-nine levels of Ti to Cu, nearly all in tetrahedral semiconductors, were 0.2 eV from measured ones on average, but both in gaps of over 3.5 eV were 0.8 too high; formation energies were 0.5 eV off for Schottky and Frenkel pairs, nearly all in halides, and a like calculation of neutral oxygen vacancies was 0.8 eV off."}, "notes": ["Charges from +3 to −2 were calculated, in a supercell of 72 atoms whose images lie 9.6 Å apart. There, at one mean-value k-point, away from Γ, VASP relaxed 26 defect structures with PBEsol, and then, with r²SCAN, the best at each charge that the defect held. A relaxation stops, often at its first step in the second functional, once it is predicted to gain under 4 meV more in the first or 8 meV in the second, and that gain is counted. One that runs out of steps may have up to 50 meV left. The size correction (after Kumagai and Oba) uses a static permittivity of 27 to 57 by axis.", "Where Cr has a partly filled d or f shell, its levels are less sure, since r²SCAN misplaces such a shell.", "Only the nearest neighbours are listed, so longer bonds may be left out.", "The remaining notes are on the crystal's structure and ground state.", "The gap in r²SCAN is typically 20 to 30% too narrow, by our tests."], "caution": "Some of these results are doubtful; see the notes after them.", "structure": {"origin_choice": 2, "cell": {"a": 3.778, "c": 9.583}, "sites": [["Ti", "4a", 0, 0.75, 0.125], ["O", "8e", 0, 0.25, 0.0823]], "relaxed_in": "r²SCAN", "starting_structure": "a measured one from the Crystallography Open Database"}, "values": {"stable_charges": null, "transition_levels": null, "formation_energy_with_fermi_level_at_valence_band_top_eV": null, "formation_energy_with_fermi_level_in_mid_gap_eV": null}, "ground_state": {"method": "r²SCAN", "program": "our DFT code", "energy_above_hull_meV_per_atom": 0, "magnetic_order": "none"}, "notes_on_the_results": {"notes": ["The band edges are HSE06's, by our DFT code, 3.6 eV apart. Aligned by the mean electrostatic potential, HSE06's valence-band top lies 0.63 eV below r²SCAN's, and its conduction-band bottom 0.49 eV above r²SCAN's, whose gap is 2.51 eV with the supercell's settings. Unless it is said below, a deep level stays put while those edges move, so its depth changes by that edge's shift.", "The defect's levels aren't settled, since at a charge of −2 a run didn't finish or didn't settle.", "The study goes on without counting those runs of the defect, so none of the numbers below is settled. That leaves no calculated state at a charge of −2, though one there may be stable. It may lie far lower, so any formation energy below may be far too high, and any charge beyond those that were calculated is a guess. As the Fermi level rises through the gap, the defect's charge goes from +2 to +1, then 0, then −1. (+2/+1) lies 1.17 eV above the valence-band top and 2.47 eV below the conduction-band bottom. (+1/0) lies 1.60 eV above the valence-band top and 2.04 eV below the conduction-band bottom. (0/−1) lies 2.08 eV above the valence-band top and 1.55 eV below the conduction-band bottom.", "At a charge of +2, it has 6 O at 1.80 to 1.89 Å, where Ti had 6 O at 1.93 to 1.99 Å. At a charge of +1, with one unpaired electron and 77% of the atoms' spin on one Cr, it has 6 O at 1.78 to 2.07 Å, where Ti had 6 O at 1.93 to 1.99 Å. At a charge of 0, with two unpaired electrons and 87% of the atoms' spin on one Cr, it has 6 O at 1.79 to 2.03 Å, where Ti had 6 O at 1.93 to 1.99 Å. At a charge of −1, with three unpaired electrons and 93% of the atoms' spin on one Cr, it has 6 O at 1.95 to 1.98 Å, where Ti had 6 O at 1.93 to 1.99 Å.", "Formation energy, not settled: 0.58 eV with the Fermi level in mid-gap (−2.19 eV at the valence-band top and −0.97 eV at the conduction-band bottom), under the conditions of growth that favour the defect most, with chemical potentials, counted from the elements at 0 K, of −4.44 eV for Cr and −7.78 eV for Ti, in equilibrium with O₂ gas at 1000 K and 1 bar and solid Cr₂O₃ from the Materials Project. Where the energy is below zero, the defect would form until it had moved the Fermi level.", "At a charge of +1 the defect can capture an electron from the conduction-band bottom, which frees 2.04 eV. Its luminescence isn't settled, since its levels aren't, so these numbers are only for information. The atoms then move, by 1.1 amu^½ Å in mass-weighted distance, and give 0.73 eV to phonons, so the emission peaks at 1.31 eV. Of that relaxation, 0.27 eV is the correction for the cell's size, mostly for the ions' polarisation beyond it. The motion and its forces are only those within the cell. By the forces that set off that motion, the phonons' mean energy is 79 meV, and so the Huang–Rhys factor is 9.2. That makes the band 0.57 eV wide at half its height in the cold, and 0.59 eV at 300 K. The two states' parabolas cross 0.59 eV up, which is the classical barrier to capture without light. Any error in HSE06's gap passes into these energies."]}, "run_times": {"this_property": ["Our DFT code, r²SCAN single point (6 atoms, 147 k-points): 3 s on 4 vCPUs (AMD EPYC).", "Our DFT code, HSE06 single point with band energies (6 atoms, 147 k-points, bands at 5 k-points): 23 s on 16 vCPUs (AMD EPYC).", "Our DFT code, r²SCAN single point with band energies (6 atoms, 243 k-points, bands at 4 k-points): 7 s on 4 vCPUs (AMD EPYC).", "Our DFT code, r²SCAN DFPT Γ-point phonons, permittivity and Born charges with their ground state (6 atoms, 200 k-points, further k-points of its own for the field's response): 23 s on 4 vCPUs (Intel Xeon).", "pydefect, finite-size charge corrections, 24 runs: 2 to 4 s each on 4 vCPUs, summing to 64 s.", "Its runs, timed or not, include those on the perfect crystal, and any on an element, but not those behind its hull of competing phases."]}}